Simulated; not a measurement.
{"formula": "Rb2TeI6", "space_group": "Fm-3m", "property": "relaxed structure and ground state", "method": {"name": "PBE", "program": "VASP 6.6.1", "in_general": "The crystal is relaxed with density functional theory in VASP, a plane-wave PAW code, using PBE, a GGA functional, with spin. DFT starts from a learned potential's guess (PET-MAD or PET-OMat) where that lies near the starting structure, and from the starting structure too where the guess goes far. A few collinear magnetic orders are tried wherever a moment survives, and the relaxation keeps the starting symmetry unless such an order lowers it. All this is at 0 K, for perfectly ordered crystals, without zero-point energy, spin–orbit coupling, a Hubbard U or long-range dispersion forces. VASP gives the energies, forces and stresses, and our own optimiser moves the atoms and the cell, with the stress corrected for the finite cutoff.", "caveats": ["Spin–orbit coupling, which is left out, may narrow this gap. In our tests on 207 iodides, pooled over methods from PBE and r²SCAN to hybrids and G₀W₀, it took 0.2 eV off the gap in the median, and up to 0.5."]}, "structure": {"cell": {"a": 11.923}, "sites": [["Rb", "8c", 0.25, 0.25, 0.25], ["Te", "4a", 0, 0, 0], ["I", "24e", 0.2488, 0, 0]], "relaxed_in": "PBE", "starting_structure": "a calculated one from the Materials Cloud three-dimensional crystals database, as copied in the data set Massive Atomic Diversity", "before_relaxation": {"space_group": "Fm-3m", "cell": {"a": 11.494}, "sites": [["Rb", "8c", 0.25, 0.25, 0.25], ["Te", "4a", 0, 0, 0], ["I", "24e", 0.2546, 0, 0]]}}, "values": {"volume_Å3_per_atom": 47.09, "density_g_per_cm3": 4.15, "formation_energy_eV_per_atom": -0.773, "band_gap_eV": 1.32, "least_direct_gap_eV": 1.65, "magnetic_order": "none"}, "notes_on_the_results": {"notes": ["Relaxed Rb₂TeI₆: space group Fm-3m, 9 atoms in the primitive cell, 47.09 Å³ per atom, 4.15 g/cm³", "Neighbours: Rb has 12 I at 4.22 Å [RbI₁₂ cuboctahedron]. Te has 6 I at 2.97 Å [TeI₆ octahedron]. I has 1 Te at 2.97 Å and 4 Rb at 4.22 Å.", "Formation energy: −0.773 eV per atom, from bcc Rb (space group Im-3m), trigonal Te (space group P3_121) and solid I₂ (space group Cmce).", "Magnetism: no moments survive from a start with parallel spins.", "Band gap (PBE): 1.32 eV, indirect, from Γ to L. The least direct gap is 1.65 eV, at L. Spin–orbit coupling, which is left out, may narrow this gap. In our tests on 207 iodides, pooled over methods from PBE and r²SCAN to hybrids and G₀W₀, it took 0.2 eV off the gap in the median, and up to 0.5."]}, "run_times": {"this_calculation": ["VASP, PBE single point (9 atoms, 16 k-points, spin-polarised, light settings): 35 s on 16 vCPUs (AMD EPYC).", "The learned potential PET-OMat, finite-difference Hessian to precondition DFT's relaxation, 2 runs (9 atoms): 10 to 12 s each on 4 vCPUs (AMD EPYC).", "VASP, PBE relaxation, 2 runs (9 atoms): 77 s (4×4×4 k-mesh, 3 steps) and 98 s (16 k-points, 4 steps) on 16 vCPUs.", "VASP, PBE single point with band energies (9 atoms, 3×3×3 k-mesh, bands at 35 k-points): 55 s on 16 vCPUs (AMD EPYC).", "Together these used 72 vCPU-minutes."]}}